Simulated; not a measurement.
{"title": "H* + H* → H₂(g), at the two atoms of one dimer (Si–H and Ge–H) on Si₀.₅Ge₀.₅(001)-2×1, strained to the lattice of Si (−2.0%)", "sort": "recombinative desorption", "process": "epitaxy on Si₀.₅Ge₀.₅ from the vapour, or its doping, pretreatment or contamination", "equation": "H* + H* → H₂(g)", "surface": "Si₀.₅Ge₀.₅(001)-2×1, strained to the lattice of Si (−2.0%): rows of dimers, eight to a cell. It is clean but for the reacting site. The site is the two atoms of one dimer (Si and Ge), which each bear H. In the equation, * marks a group on the surface.", "series": [{"series": "recombinative desorption, as the crystal changes (reaction: H* + H* → H₂(g); face: (001)-2×1; cover of the other sites: none; strain: that of growth on Si; at the two atoms of one dimer (Si–H and Ge–H))", "what_changes": "the crystal", "here": "Si₀.₅Ge₀.₅"}, {"series": "recombinative desorption, as the site's atoms change (reaction: H* + H* → H₂(g); crystal: Si₀.₅Ge₀.₅; face: (001)-2×1; cover of the other sites: none; site: the two atoms of one dimer; strain: that of growth on Si)", "what_changes": "the site's atoms", "here": "at the two atoms of one dimer (Si–H and Ge–H)"}, {"series": "recombinative desorption, as the reaction changes (crystal: Si₀.₅Ge₀.₅; face: (001)-2×1; cover of the other sites: none; site: the two atoms of one dimer; site's atoms: Si and Ge; strain: that of growth on Si)", "what_changes": "the reaction", "here": "H* + H* → H₂(g), at the two atoms of one dimer (Si–H and Ge–H)"}, {"series": "recombinative desorption, as the cover of the other sites changes (reaction: H* + H* → H₂(g); crystal: Si₀.₅Ge₀.₅; face: (001)-2×1; strain: that of growth on Si; at the two atoms of one dimer (Si–H and Ge–H))", "what_changes": "the cover of the other sites", "here": "none"}, {"series": "recombinative desorption, as the site changes (reaction: H* + H* → H₂(g); crystal: Si₀.₅Ge₀.₅; face: (001)-2×1; cover of the other sites: none; site's atoms: Si and Ge; strain: that of growth on Si)", "what_changes": "the site", "here": "at the two atoms of one dimer (Si–H and Ge–H)"}], "method": {"slab": "The slab has 7 atomic layers, and was built, before its strain, at the weighted mean of the r²SCAN+rVV10 lattice constants of Si and Ge. Its atoms are in one fixed random arrangement, apart from the site's, and other arrangements would give other values. Its lowest two layers are held, as is the underside's ending of H. The top's reconstruction and cover were chosen, and weren't tested against others. For this record DFT relaxed all but the 64 held atoms of the slab's 146 (Ge₅₆Si₅₆H₃₄), in a periodic cell of 15.37 by 15.37 Å at 90° (2.36 nm²) that is 25 Å high.", "dft": "Plane-wave PAW DFT in our DFT code, with a cutoff of 510 eV (around which the plane waves fade out), the single k-point (0.25, 0.25), Gaussian smearing of 0.02 eV and a dipole correction. Each gas is one molecule in a box, at the same cutoff. Structures were converged on r²SCAN+rVV10's own forces, to 0.03 eV/Å unless a doubt says otherwise, by our optimiser, in which a learned potential only chooses the next point. Each energy is then a single point with a search for lower electronic states, magnetic ones included. The values in HSE06-D3(BJ), rev-vdW-DF2 and RPBE are such single points on r²SCAN+rVV10's structures, and not those methods' own minima or saddles. RPBE has no dispersion term, so can put a state that dispersion binds, as it does a large adsorbed molecule, far too high.", "search": "Paths were searched with the potential PET-MAD (PET-MAD-S 1.6, learned from r²SCAN without spin), with D3(BJ) added. From 3 choices of reacting atoms it relaxed 190 poses with the bonds half made, tried to climb from 4 of them to saddles, and drove the bonds from 20 other starts, and found 24 paths, repeats included. One of the lowest paths was then tried in DFT. Each saddle has a negative curvature in DFT, and was followed down on both sides. A lower path, or another reaction altogether, may exist.", "zero_point_terms": "They are harmonic, from the vibrations of 8 atoms at and around the reacting bonds, with all the others held. Each is for r²SCAN+rVV10's own states, and needn't suit a method whose value is between others."}, "known_errors": ["This sort of step missed our check against measurements. Against 6 measured barriers to the desorption of H₂ from Si, Ge and diamond, and of HCl and HBr from Ge, with zero-point terms added and the lowest of our mechanisms for each, r²SCAN+rVV10 was off by 0.33 eV on average (15% of their mean size), and too high in 4. On the same structures the error was 0.34 eV (15%) in HSE06-D3(BJ), 0.43 eV (19%) in rev-vdW-DF2, 0.49 eV (21%) in RPBE. Of 8 differences over 0.3 eV between those cases, r²SCAN+rVV10 had the right sign in 8, and was off by 0.63 eV (39%) on average. Most of the references rest on desorption peaks with an assumed prefactor, and are uncertain by about 15%. The largest misses, on diamond, are each for one mechanism. ", "In 94 random steps of this kind, a second search with two to four times the tries found a path more than 0.1 eV lower, or one with no barrier, in 6, where barriers averaged 1.0 eV. Six slower ones hadn't ended, and neither search can find a mechanism that wasn't among its routes.", "On our structures, mostly of non-metals, VASP's single points repeated 133 of r²SCAN+rVV10's barriers to 0.008 eV on average (1% of their mean size), and 159 reaction energies to 0.012 eV (1%). A finer k-mesh moved such values by under 0.01 eV on average (under 1%), and by 0.17 eV at most.", "Energies are electronic ones, extrapolated to no smearing, with no zero-point, thermal or entropy terms and no spin–orbit coupling. They hold for this slab and coverage, and the slab's size wasn't varied for this case."], "doubts": ["Some of these results are doubtful; see the notes after them."], "reacting_bonds": {"site_and_mechanism": "the two groups join and leave", "bonds_to_form": ["H145–H146"], "bonds_to_break": ["Si11–H145", "Ge12–H146"], "pairs_that_the_search_drew_together": ["Si11–H146"]}, "outcome": "One saddle was found on the path.", "values": [{"quantity": "barrier", "definition": "The energy of the saddle less that of the surface before the step. The path itself starts 0.73 eV above the latter, and no barrier between those two was calculated.", "eV": {"r²SCAN+rVV10": 1.98, "HSE06-D3(BJ)": 1.95, "rev-vdW-DF2": 1.72, "RPBE": 1.74}, "agreement": "The slab's 3 methods with dispersion span 0.26 eV, or 13% of r²SCAN+rVV10's value.", "zero_point_term_to_add_eV": {"r²SCAN+rVV10": -0.09}}, {"quantity": "reverse barrier", "definition": "The energy of the saddle less that of the path's end.", "eV": {"r²SCAN+rVV10": 0.47, "HSE06-D3(BJ)": 0.53, "rev-vdW-DF2": 0.6, "RPBE": 0.66}, "agreement": "The slab's 3 methods with dispersion span 0.13 eV, or 28% of r²SCAN+rVV10's value.", "zero_point_term_to_add_eV": {"r²SCAN+rVV10": 0.01}}, {"quantity": "reaction energy", "definition": "The energy of the products apart less that of the surface before the step. It's negative where the step releases energy. The surface after is the lowest of 3 relaxed forms.", "eV": {"r²SCAN+rVV10": 1.56, "HSE06-D3(BJ)": 1.52, "rev-vdW-DF2": 1.18, "RPBE": 1.04}, "agreement": "The slab's 3 methods with dispersion agree on the sign, and span 0.38 eV, or 24% of r²SCAN+rVV10's value. RPBE, without dispersion, has the same sign as r²SCAN+rVV10.", "zero_point_term_to_add_eV": {"r²SCAN+rVV10": -0.15}}, {"quantity": "reaction energy before anything leaves", "definition": "The energy of the path's end less that of the surface before the step.", "eV": {"r²SCAN+rVV10": 1.5, "HSE06-D3(BJ)": 1.42, "rev-vdW-DF2": 1.13, "RPBE": 1.08}, "agreement": "The slab's 3 methods with dispersion agree on the sign, and span 0.37 eV, or 25% of r²SCAN+rVV10's value. RPBE, without dispersion, has the same sign as r²SCAN+rVV10.", "zero_point_term_to_add_eV": {"r²SCAN+rVV10": -0.1}}, {"quantity": "desorption energy of what leaves", "definition": "The energy of the products apart less that of the path's end. It includes the surface's relaxation afterwards, and no barrier to it was searched for.", "eV": {"r²SCAN+rVV10": 0.06, "HSE06-D3(BJ)": 0.1, "rev-vdW-DF2": 0.06, "RPBE": -0.04}, "agreement": "The slab's 3 methods with dispersion agree on the sign, and span 0.04 eV. RPBE, without dispersion, has the opposite sign to r²SCAN+rVV10.", "zero_point_term_to_add_eV": {"r²SCAN+rVV10": -0.05}}], "rate_constants": {"about": "log₁₀ of rates in s⁻¹ over one saddle at one site, by harmonic transition-state theory. Each takes its method's energies, and r²SCAN+rVV10's quantum vibrations of the atoms that the zero-point terms cover, with those under 50 cm⁻¹ raised to that. The spread is that of the methods with dispersion. It isn't the whole error, since tunnelling, other paths, anharmonic motion and the other atoms' entropy are left out. None is given where a barrier is too low for the theory, or from a molecule that the method binds by under 3kT. They haven't been checked against measurements, and aren't rates of growth or etching.", "tables": [{"of": "From the surface before the step over the saddle.", "rates": [{"celsius": 400, "log10_per_second": {"r²SCAN+rVV10": -0.8, "HSE06-D3(BJ)": -0.6, "rev-vdW-DF2": 1.1, "RPBE": 1.0}, "spread_in_decades": 1.9}, {"celsius": 600, "log10_per_second": {"r²SCAN+rVV10": 2.5, "HSE06-D3(BJ)": 2.7, "rev-vdW-DF2": 4.0, "RPBE": 3.9}, "spread_in_decades": 1.5}, {"celsius": 800, "log10_per_second": {"r²SCAN+rVV10": 4.6, "HSE06-D3(BJ)": 4.7, "rev-vdW-DF2": 5.8, "RPBE": 5.7}, "spread_in_decades": 1.2}, {"celsius": 1000, "log10_per_second": {"r²SCAN+rVV10": 6.0, "HSE06-D3(BJ)": 6.1, "rev-vdW-DF2": 7.1, "RPBE": 7.0}, "spread_in_decades": 1.1}]}]}, "notes": ["Some of this surface's bare mixed dimers have Si up, as a row's tilts were started alternating. ", "HSE06-D3(BJ)'s values are less sure, since the program warned of the surface before the step, the saddle, the path's end and the surface after the step (dispersion reference change)."], "states": {"about": "All of these are r²SCAN+rVV10's, unless a key names another method. An atom's number is its place in the cell, and a bonded neighbour is any atom within about 1.3 times the sum of the covalent radii, which at a saddle can be a mere contact. Energies count from the surface before the step, with any arriving gas far away. An imaginary wavenumber is from DFT's curvature along a direction that the optimiser's model gave, so its size is a lower limit. Stiff vibrations are the harmonic ones above 1300 cm⁻¹, of the atoms around the reacting bonds alone. Bader's charges are left out where their basins were doubtful, and on a slab with covalent bonds between like atoms, where their signs can mislead. Löwdin's are on another scale, and are too positive by the electrons that their orbitals miss, as their mean shows. A slab's gap and edges are those of the whole thin slab at its k-points, surface states and underside included, so they aren't the material's own. Those points omit Γ, so they can overstate even the slab's gap, and serve only to compare states. Where a molecule has no bound empty level, its LUMO is a state of its box. The dipole is the whole cell's, and is positive where its positive end is on top.", "in_order": [{"state": "the surface before the step", "is": "a minimum", "energy_eV": 0.0, "lengths_Å": {"H145–H146": 3.58, "Si11–H145": 1.49, "Ge12–H146": 1.53, "Si11–H146": 3.39}, "stiff_vibrations_per_cm": [2075, 2162], "bonded_neighbours_Å": {"Si11": "H145 1.49, Si27 2.35, Ge23 2.39, Ge12 2.43", "Ge12": "H146 1.53, Ge24 2.42, Ge28 2.42, Si11 2.43", "H145": "Si11 1.49", "H146": "Ge12 1.53"}, "loewdin_charges_e": {"Si11": 0.19, "Ge12": 0.11, "H145": -0.04, "H146": -0.01, "mean of all atoms": 0.03}, "gap_eV": {"r²SCAN+rVV10": 0.8, "HSE06-D3(BJ)": 1.19}, "band_edges_from_the_vacuum_eV": {"r²SCAN+rVV10": {"highest_filled": -5.2, "lowest_empty": -4.4}, "HSE06-D3(BJ)": {"highest_filled": -5.35, "lowest_empty": -4.16}}, "dipole_e_Å": -0.14}, {"state": "the path's start", "is": "a minimum", "energy_eV": 0.73, "lengths_Å": {"H145–H146": 2.34, "Si11–H145": 1.49, "Ge12–H146": 1.82, "Si11–H146": 1.6}, "other_bonds_since_the_reactants": "Si11–Ge12 parted"}, {"state": "the saddle", "is": "a saddle", "energy_eV": 1.98, "lengths_Å": {"H145–H146": 1.06, "Si11–H145": 1.62, "Ge12–H146": 2.1, "Si11–H146": 1.64}, "angles_deg": {"Si11–H145–H146": 72, "Ge12–H146–H145": 159}, "imaginary_wavenumber_per_cm": 956, "stiff_vibrations_per_cm": [1604, 1778], "bonded_neighbours_Å": {"Si11": "H145 1.62, H146 1.64, Si27 2.33, Ge23 2.38, Ge12 2.64", "Ge12": "Ge28 2.50, Ge24 2.50, Si11 2.64", "H145": "Si11 1.62", "H146": "Si11 1.64"}, "loewdin_charges_e": {"Si11": 0.22, "Ge12": -0.11, "H145": 0.06, "H146": 0.15, "mean of all atoms": 0.04}, "gap_eV": {"r²SCAN+rVV10": 0.81, "HSE06-D3(BJ)": 1.2}, "dipole_e_Å": -0.1}, {"state": "the path's end", "is": "a minimum", "energy_eV": 1.5, "lengths_Å": {"H145–H146": 0.75, "Si11–H145": 2.92, "Ge12–H146": 3.75, "Si11–H146": 2.91}, "stiff_vibrations_per_cm": [4355], "bonded_neighbours_Å": {"Si11": "Si27 2.33, Ge23 2.35, Ge12 2.45", "Ge12": "Si11 2.45, Ge24 2.50, Ge28 2.50", "H145": "H146 0.75", "H146": "H145 0.75"}, "loewdin_charges_e": {"Si11": 0.27, "Ge12": -0.1, "H145": 0.04, "H146": 0.05, "mean of all atoms": 0.04}, "gap_eV": {"r²SCAN+rVV10": 0.8, "HSE06-D3(BJ)": 1.18}, "dipole_e_Å": -0.15}, {"state": "the surface after the step", "is": "a minimum", "bonded_neighbours_Å": {"Si11": "Si27 2.33, Ge23 2.35, Ge12 2.45", "Ge12": "Si11 2.45, Ge24 2.50, Ge28 2.50"}, "loewdin_charges_e": {"Si11": 0.27, "Ge12": -0.1, "mean of all atoms": 0.04}, "gap_eV": {"r²SCAN+rVV10": 0.8, "HSE06-D3(BJ)": 1.18}, "band_edges_from_the_vacuum_eV": {"r²SCAN+rVV10": {"highest_filled": -5.23, "lowest_empty": -4.44}, "HSE06-D3(BJ)": {"highest_filled": -5.37, "lowest_empty": -4.19}}, "dipole_e_Å": -0.18}, {"state": "the leaving gas", "is": "a molecule of H₂", "lengths_Å": {"H145–H146": 0.74}, "stiff_vibrations_per_cm": [4428], "bonded_neighbours_Å": {"H145": "H146 0.74", "H146": "H145 0.74"}, "loewdin_charges_e": {"H145": 0.04, "H146": 0.04, "mean of all atoms": 0.04}, "homo_lumo_gap_eV": {"r²SCAN+rVV10": 10.91, "HSE06-D3(BJ)": 11.49}}]}, "structures": {"about": "Positions in Å of the reacting groups and the atoms that hold them, with the vacuum along +z. The slab is periodic in its plane, so two bonded atoms may be printed a cell apart. The minima and saddles are r²SCAN+rVV10's.", "the path's start": "Si11 8.01 7.76 15.28; Ge12 11.35 7.75 15.80; Ge23 7.79 5.67 14.17; Ge24 11.50 5.88 14.16; Si27 7.83 9.74 14.06; Ge28 11.47 9.49 14.01; H145 7.34 7.82 16.62; H146 9.52 7.74 15.80", "the saddle": "Si11 8.44 7.74 15.00; Ge12 10.97 7.76 15.74; Ge23 7.81 5.61 14.16; Ge24 11.46 5.89 14.17; Si27 7.86 9.79 14.04; Ge28 11.44 9.50 14.02; H145 7.96 7.84 16.54; H146 9.02 7.83 16.53", "the path's end": "Si11 8.69 7.71 14.88; Ge12 10.97 7.77 15.78; Ge23 7.77 5.65 14.21; Ge24 11.51 5.91 14.20; Si27 7.84 9.72 14.05; Ge28 11.47 9.49 14.03; H145 7.03 8.02 17.27; H146 7.70 8.07 17.59"}, "notes_on_the_results": {"doubts": ["As relaxed, the path's start differs from the surface as it was built and described: it has gained 1 Si–H bond and has lost 1 Si–Ge bond.", "The path's start lies 0.73 eV above the surface before the step. No path up to it was converged, so a higher saddle may lie there.", "By the path's start, Si11–Ge12 parted too. The equation doesn't show that, and the energies include it."]}, "run_times": ["relaxations with the learned potential PET-MAD and D3(BJ) (146 atoms): 53 s on 8 vCPUs (AMD EPYC).", "r²SCAN+rVV10 relaxation in our DFT code, with the learned potential PET-MAD choosing the steps, 8 runs (144 to 146 atoms): 93 to 168 s each on 16 vCPUs (AMD EPYC, AMD EPYC 9755).", "r²SCAN+rVV10 single point in our DFT code, with a search for lower electronic states, 12 runs (144 to 146 atoms): 213 to 1,006 s each on 16 vCPUs (AMD EPYC, AMD EPYC 9755).", "search for the step's paths with the learned potential PET-MAD and D3(BJ) (146 atoms): 2,967 s on 16 vCPUs (Intel Xeon).", "r²SCAN+rVV10 search for saddles and their ends in our DFT code, with the learned potential PET-MAD choosing the steps (146 atoms): 1,751 s on 16 vCPUs (AMD EPYC).", "r²SCAN+rVV10 relaxation of a molecule in our DFT code, with the learned potential PET-MAD choosing the steps (2 atoms): 29 s on 8 vCPUs (AMD EPYC 9755).", "r²SCAN+rVV10 single point of a molecule in our DFT code, with a search for lower electronic states (2 atoms): 62 s on 8 vCPUs (AMD EPYC 9755).", "rev-vdW-DF2 single point of a molecule in our DFT code, with a search for lower electronic states (2 atoms): 12 s on 8 vCPUs (AMD EPYC 9755).", "RPBE single point of a molecule in our DFT code, with a search for lower electronic states (2 atoms): 8 s on 8 vCPUs (AMD EPYC 9755).", "HSE06-D3(BJ) single point of a molecule in our DFT code, with a search for lower electronic states (2 atoms): 14 s on 8 vCPUs (AMD EPYC 9755).", "rev-vdW-DF2 single point in our DFT code, with a search for lower electronic states (146 atoms): 222 s on 16 vCPUs (AMD EPYC 9755).", "RPBE single point in our DFT code, with a search for lower electronic states (146 atoms): 188 s on 16 vCPUs (AMD EPYC 9755).", "HSE06-D3(BJ) single point in our DFT code, with a search for lower electronic states (146 atoms): 28 s on one H100.", "rev-vdW-DF2 single points on 3 structures in our DFT code, with a search for lower electronic states (146 atoms): 657 s on 16 vCPUs (AMD EPYC 9755).", "RPBE single points on 3 structures in our DFT code, with a search for lower electronic states (146 atoms): 526 s on 16 vCPUs (AMD EPYC 9755).", "HSE06-D3(BJ) single points on 3 structures in our DFT code, with a search for lower electronic states (146 atoms): 81 s on one H100.", "r²SCAN+rVV10 force constants by finite differences in our DFT code, 4 runs (144 to 146 atoms): 1,173 to 1,985 s each on 16 vCPUs (AMD EPYC 9755).", "r²SCAN+rVV10 force constants by finite differences in our DFT code (2 atoms): 35 s on 8 vCPUs (AMD EPYC 9755)."]}